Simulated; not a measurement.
{"formula": "Ti2CS", "space_group": "P6_3/mmc", "property": "sound speeds, the Debye temperature, and rough estimates of the thermal conductivity", "method": {"name": "Christoffel's equation for sound, starting from the crystal as relaxed in rev-vdW-DF2", "program": "VASP 6.6.1", "run_in": "rev-vdW-DF2", "by_quantity": ["Debye temperature, longitudinal speed of sound, transverse speed of sound: rev-vdW-DF2, from the elastic constants"], "in_general": "The elastic constants, from strained cells in the ground state's own method, give the speeds and the Debye temperature. Cahill's model gives the conductivity of a glass, and Slack's formula a rough one for the crystal, with no scattering calculated and the anharmonicity guessed from Poisson's ratio. In our test on 51 measured crystals, with r²SCAN's elastic constants, Slack's was typically off by a factor of 2.6, either way. The ground state's own program gives the stresses. Our own scripts fit the elastic constants to them, and apply the published formulas."}, "values": {"longitudinal_sound_speed_of_a_polycrystal_in_km/s": 8.9, "shear_sound_speed_of_a_polycrystal_in_km/s": 5.43, "Debye_mean_of_the_sound_speeds_in_km/s": 5.98, "highest_sound_speed_in_any_direction_in_km/s": 9.24, "lowest_sound_speed_in_any_direction_in_km/s": 5.07, "acoustic_impedance_of_a_polycrystal_in_MRayl": 41.9, "Debye_temperature_from_the_elastic_constants_in_K": 771, "least_lattice_thermal_conductivity_at_300_K_by_Cahill's_model_in_W/(m_K)": 1.47, "lattice_thermal_conductivity_at_300_K_by_Slack's_formula_in_W/(m_K)": null}, "structure": {"cell": {"a": 3.188, "c": 11.214}, "sites": [["Ti", "4f", "1/3", "2/3", 0.5994], ["C", "2a", 0, 0, 0], ["S", "2c", "1/3", "2/3", 0.25]], "relaxed_in": "rev-vdW-DF2", "starting_structure": "a measured one from the Crystallography Open Database"}, "notes_on_the_results": {"notes": ["Sound, from the elastic constants by VASP's rev-vdW-DF2: in a polycrystal 8.90 km/s lengthwise and 5.43 in shear, from a bulk modulus of 187 GPa, a shear modulus of 139 GPa and a density of 4.70 g/cm³. Its acoustic impedance is 41.9 MRayl.", "The three waves' speeds in km/s are 8.53, 6.00 and 5.07 along a; 8.81, 6.00 and 6.00 along c. Over all directions they range from 5.07 to 9.24.", "Debye temperature: 771 K, from a mean speed of 5.98 km/s, which is over the single crystal's directions and weights the slowest waves most.", "Cahill's model gives 1.47 W/(m K) at 300 K for the conductivity that its lattice would have as a glass, which is roughly the least that it could have.", "In rev-vdW-DF2 it is a metal, whose electrons carry and scatter heat, so Slack's estimate is left out."]}, "run_times": {"this_calculation": ["The learned potential PET-OMat, finite-difference Hessian to precondition DFT's relaxation, 4 runs (8 atoms): 7 to 10 s each on 4 vCPUs (Intel Xeon), summing to 33 s.", "VASP, rev-vdW-DF2 relaxation in a fixed cell for the elastic constants, 4 runs (8 atoms, 2,646 k-points): from 8.3 min to 34 min (both of those: 3 steps) on 16 vCPUs (AMD EPYC), summing to 73 min.", "Together these used 19 vCPU-hours."]}}